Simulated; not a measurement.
{"formula": "SrSeF6", "space_group": "R-3m", "property": "band gap", "method": {"name": "HSE06, without phonons or spin–orbit coupling, but for the values that name the coupling", "program": "dft", "known_error": "In our tests on ten ionic halides to which it gave 4 to 6 eV, HSE06 was 1.1 to 2.6 eV narrower than the measured band gap."}, "notes": ["HSE06's band edges were sought on its k-mesh, at points where the ground state's bands lie at or near their edges, and where its own levels pointed to a narrower gap. So a place that symmetry doesn't fix is usually taken from those bands, and is only rough.", "Coordinates of k are in the reciprocal axes of the conventional cell."], "structure": {"cell": {"a": 7.254, "c": 7.093}, "sites": [["Sr", "3a", 0, 0, 0], ["Se", "3b", 0, 0, 0.5], ["F", "18h", 0.1203, 0.8797, 0.6714]], "relaxed_in": "r²SCAN", "starting_structure": "a calculated one from the Alexandria database"}, "values": {"band_gap_eV": 5.29, "gap_type": "indirect", "valence_top_at": "near k = (0.01, 0, 0.79)", "conduction_bottom_at": "zone-boundary point k = (0.5, 0, 0.5)", "least_direct_gap_eV": 5.38, "least_direct_gap_at": "near k = (0, 0, 0.75)", "band_gap_with_spin_orbit_eV": 5.2}, "ground_state": {"method": "r²SCAN", "program": "dft", "energy_above_hull_meV_per_atom": 93, "band_gap_eV": 4.3, "magnetic_order": "none"}, "notes_on_the_results": {"notes": ["The gap with spin–orbit coupling is HSE06's, less the 0.09 eV that the coupling takes from the gap in r²SCAN on this structure.", "The remaining notes are on the crystal's structure and ground state.", "The crystal's relaxation began in space group C2/m with 8 atoms in the primitive cell, and ended within 0.03 Å of the higher symmetry of space group R-3m."]}, "run_times": {"this_property": ["HSE06 single point with band energies (8 atoms, 48 k-points, bands at 5 k-points): 13 s on 16 vCPUs (AMD EPYC).", "r²SCAN+SOC single point with band energies (8 atoms, 96 k-points, with a search for the band edges over many further k-points): 12 s on 16 vCPUs (AMD EPYC).", "Together these used 6.7 vCPU-minutes.", "Of these, the runs added for a study of the band edges with spin–orbit coupling (methods run: r²SCAN+SOC) used 3.2 vCPU-minutes.", "A calculation may also rest on runs that weren't added for it."]}}